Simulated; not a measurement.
{"material": "amorphous Ge₃₄Se₆₆", "family": "infrared chalcogenide glasses", "design": {"base": "Se", "second": "Ge", "second_percent": 34, "third": null, "third_percent": 0, "fourth": null, "fourth_percent": 0}, "nominal_atomic_percent": {"Ge": 34.0, "Se": 66.0}, "method": "One cell of this glass, which learned potentials quenched from the melt and DFT then relaxed. One cell's values scatter about the glass's. The melts were cooled under a load, which was chosen to bring six trial glasses near their measured densities. So fast a quench leaves more disorder than a real glass has, and the composition may really crystallise or unmix. VASP then calculated the cells in r²SCAN+rVV10 at one k-point, without spin. A cell counts as relaxed if no force is over 0.15 eV/Å. A learned potential proposes how the ions follow a strain or a field, and directions in which it slides are pinned. That can leave one cell's modulus a fifth too high. The moduli are Voigt's averages, an upper bound. Neighbours are counted within 0.4 Å of the sum of their covalent radii but not across four-membered rings, and their means are over the atoms. The mean bond length averages each kind of bond's median. The formation energy is from the elements' crystals and molecules, whose runs had their own cutoff and k-meshes, with no correction. The electrons' responses are plain r²SCAN's. The spectrum is of independent electrons on a finer mesh, with the empty bands raised by HSE06's shift. Tauc's line is fitted where α is 100,000 to 400,000 per cm. The index is at 1550 nm, from that spectrum alone. The index leaves out the defects' absorption, below the Tauc gap or under 0.25 eV in r²SCAN. A nearly gapless cell's index can be a fifth from the others'.", "check_against_measurements": {"summary": "Against measurements on chalcogenide films and glasses, this method's mean error, and its root-mean-square error in a change, were: density 3% low and 4% (32 cases, and 1 with no value); Young's modulus 14% low and 20% (32 cases); index 7% high and 11% (18 cases); dielectric constant κ 4% high and 24% (8 cases, and 2 with no value); Tauc gap 22% low and 29% (27 cases). Over amorphous materials of all sorts, they were 1% high and 2% for 50 bond lengths, and 1% high and 13% for 53 coordination numbers. Between like materials the Tauc gap did no better than predicting no change. There were too few cases to judge dielectric constant κ. No formation energy or thermal conductivity was compared.", "properties": {"density": {"bar": "met", "least_change_taken_as_resolved": "10%"}, "Young's modulus": {"bar": "missed, with an error in a change of 20%, against a bar of 13% and 44% for predicting no change", "least_change_taken_as_resolved": "22%"}, "refractive index": {"bar": "missed, with an error in a change of 11%, against a bar of 3.5% and 22% for predicting no change", "least_change_taken_as_resolved": "13%"}, "mean bond length": {"bar": "missed, with an error in a change of 2.7% among films, against a bar of 2% and 22% for predicting no change", "least_change_taken_as_resolved": "4%"}, "mean coordination number": {"bar": "missed, with an error in a change of 13% (15% among films), against a bar of 10% and 69% for predicting no change", "least_change_taken_as_resolved": "17%"}}, "failed": {"Tauc gap, between like materials": "an error in a change of 29%, against a bar of 9% and 24% for predicting no change"}}, "atoms_in_the_cell": {"Ge": 34, "Se": 66}, "density_g_per_cm3": 4.168, "youngs_modulus_gpa": 17.08, "mean_coordination": 2.68, "mean_bond_length_angstrom": 2.38, "formation_energy_ev_per_atom": -0.201, "bulk_modulus_gpa": 11.879, "shear_modulus_gpa": 6.776, "failures": [], "structure_from_the_learned_potential": {"cubic_cell_side_angstrom": 14.358, "positions_angstrom": {"Ge": [[13.369, 2.403, 4.116], [1.502, 13.565, 13.161], [14.009, 11.539, 10.744], [3.528, 0.008, 7.301], [5.698, 8.088, 0.522], [11.938, 0.617, 6.812], [6.032, 0.251, 9.952], [4.626, 4.635, 1.257], [12.906, 5.114, 13.068], [10.784, 5.345, 11.067], [8.758, 7.479, 9.164], [4.97, 3.243, 8.011], [5.704, 11.076, 1.311], [1.659, 2.813, 14.251], [9.794, 2.198, 4.556], [7.608, 6.356, 12.211], [11.317, 13.728, 10.573], [0.489, 13.67, 5.089], [5.752, 11.558, 7.83], [1.632, 8.767, 9.818], [9.15, 11.989, 0.043], [7.341, 3.594, 2.272], [9.572, 8.893, 5.865], [0.661, 5.671, 4.788], [6.457, 6.533, 8.925], [13.713, 9.2, 4.784], [1.864, 10.078, 13.098], [10.79, 9.681, 2.781], [2.274, 5.498, 7.399], [9.672, 5.882, 3.837], [13.017, 9.345, 8.125], [8.574, 14.035, 12.268], [5.208, 8.539, 8.286], [2.083, 11.85, 1.846]], "Se": [[4.253, 12.401, 6.247], [10.253, 9.938, 0.49], [13.895, 10.217, 12.696], [2.907, 4.977, 5.194], [0.632, 6.079, 13.556], [2.635, 3.55, 1.946], [11.462, 1.482, 3.03], [1.587, 11.691, 4.197], [5.541, 5.979, 11.05], [2.967, 1.072, 13.328], [0.834, 7.748, 3.655], [8.797, 4.324, 11.828], [4.209, 12.871, 1.727], [7.4, 13.113, 8.614], [3.126, 11.99, 12.55], [10.612, 6.065, 8.812], [11.398, 7.338, 2.99], [4.609, 1.798, 6.183], [12.177, 3.598, 0.39], [1.909, 4.402, 12.523], [12.7, 3.973, 10.99], [3.709, 14.321, 9.67], [0.346, 10.207, 6.692], [2.866, 7.913, 7.812], [9.398, 4.671, 1.829], [6.017, 9.639, 6.35], [10.137, 4.34, 5.546], [8.073, 7.272, 4.967], [5.018, 10.368, 9.756], [5.71, 9.123, 2.663], [14.306, 5.817, 7.056], [1.177, 14.204, 7.305], [13.795, 1.918, 0.057], [6.24, 0.108, 12.337], [1.546, 11.092, 9.373], [5.656, 10.033, 13.532], [7.692, 1.671, 3.586], [11.985, 11.072, 9.498], [14.32, 13.854, 11.35], [6.083, 5.124, 7.05], [5.796, 5.107, 3.277], [13.67, 4.571, 3.203], [9.485, 0.947, 10.542], [12.945, 10.617, 3.046], [2.856, 8.309, 11.778], [12.562, 13.129, 5.45], [10.0, 14.224, 14.187], [7.646, 6.816, 0.167], [2.113, 9.585, 1.052], [3.894, 6.599, 0.139], [6.186, 3.138, 0.249], [13.869, 7.756, 9.736], [2.92, 3.975, 9.065], [9.429, 10.747, 4.433], [9.602, 0.831, 6.494], [6.642, 2.497, 9.479], [12.664, 0.672, 9.038], [11.406, 6.9, 12.753], [7.527, 12.551, 1.658], [13.124, 2.621, 6.423], [8.638, 8.32, 11.35], [11.925, 8.094, 6.197], [8.657, 11.662, 12.103], [0.93, 1.096, 3.61], [9.157, 9.576, 8.092], [0.362, 13.099, 0.819]]}}, "structure_relaxed_by_dft": {"cubic_cell_side_angstrom": 14.518, "positions_angstrom": {"Ge": [[13.606, 2.484, 4.247], [1.761, 13.757, 13.429], [14.326, 11.851, 11.029], [3.5, 0.051, 7.318], [5.824, 8.01, 0.451], [12.201, 0.73, 7.008], [6.11, 0.26, 9.859], [4.674, 4.608, 1.293], [13.109, 5.126, 13.056], [10.864, 5.348, 11.118], [8.841, 7.515, 9.137], [4.965, 3.337, 8.027], [5.804, 11.002, 1.36], [1.705, 2.83, 14.51], [10.053, 2.317, 4.641], [7.678, 6.381, 12.194], [11.718, 14.107, 10.983], [0.464, 13.819, 5.163], [5.741, 11.699, 7.828], [1.585, 8.965, 10.076], [9.177, 12.164, 0.01], [7.393, 3.534, 2.399], [9.686, 8.781, 5.756], [0.631, 5.866, 5.008], [6.498, 6.632, 8.931], [13.546, 9.261, 5.078], [2.064, 10.278, 13.342], [10.903, 9.738, 2.688], [2.28, 5.727, 7.586], [9.816, 5.952, 3.681], [12.628, 9.391, 8.491], [8.585, 14.103, 12.209], [5.207, 8.659, 8.352], [2.119, 11.892, 2.005]], "Se": [[4.232, 12.586, 6.273], [10.6, 10.314, 0.388], [14.27, 10.517, 12.98], [2.948, 5.333, 5.371], [0.716, 6.122, 13.239], [2.578, 3.737, 2.006], [11.706, 1.588, 3.102], [1.462, 11.769, 4.323], [5.594, 6.034, 11.059], [3.164, 1.127, 13.726], [0.617, 7.942, 3.892], [8.833, 4.337, 11.793], [4.321, 12.767, 1.962], [7.452, 13.214, 8.588], [3.398, 12.177, 12.854], [10.727, 6.102, 8.871], [11.278, 7.376, 2.408], [4.455, 1.926, 6.196], [12.534, 3.789, 0.424], [1.919, 4.21, 12.6], [12.71, 3.861, 11.081], [3.783, 14.477, 9.668], [14.421, 10.293, 6.979], [2.812, 8.14, 7.996], [9.421, 4.56, 1.801], [5.934, 9.756, 6.374], [10.473, 4.514, 5.448], [8.14, 7.197, 4.876], [5.095, 10.511, 9.803], [5.912, 8.981, 2.615], [14.458, 5.938, 7.295], [1.158, 14.309, 7.381], [13.997, 1.961, 0.142], [6.286, 0.173, 12.24], [1.613, 11.278, 9.585], [5.737, 10.016, 13.705], [7.872, 1.736, 3.849], [12.185, 11.596, 10.11], [0.327, 14.149, 11.585], [6.092, 5.207, 7.055], [5.84, 5.107, 3.305], [13.915, 4.673, 3.383], [9.534, 0.589, 10.33], [12.992, 10.686, 3.229], [2.996, 8.537, 11.97], [12.678, 13.412, 5.564], [9.839, 14.462, 14.219], [7.772, 6.764, 0.006], [2.15, 9.649, 1.132], [4.006, 6.535, 0.056], [6.195, 2.975, 0.417], [14.03, 7.984, 10.106], [2.995, 4.143, 9.186], [9.396, 10.631, 4.314], [9.87, 1.054, 6.659], [6.722, 2.503, 9.354], [12.94, 0.786, 9.234], [11.514, 6.874, 12.824], [7.596, 12.525, 1.724], [13.377, 2.73, 6.557], [8.742, 8.333, 11.35], [11.842, 7.757, 5.935], [8.594, 11.723, 12.28], [0.965, 1.112, 3.715], [9.155, 9.556, 7.952], [0.553, 13.283, 0.896]]}}, "run_times": ["melt and quench on a learned NEP in LAMMPS, and an anneal on PET-MAD-S 1.6, 6 runs (100 atoms): 738 to 1,426 s each on 4 vCPUs (AMD EPYC, Intel Xeon).", "r²SCAN+rVV10 relaxation in VASP, 6 runs (100 atoms): 530 to 1,140 s each on 16 vCPUs (AMD EPYC, Intel Xeon).", "r²SCAN response to a field in VASP, 4 runs (100 atoms): 1,056 to 2,379 s each on 16 vCPUs (AMD EPYC, Intel Xeon).", "r²SCAN+rVV10 force constants in VASP, 4 runs (100 atoms): 523 to 826 s each on 16 vCPUs (AMD EPYC, Intel Xeon).", "r²SCAN+rVV10 elastic constants in VASP, 6 runs (100 atoms): 701 to 1,285 s each on 16 vCPUs (AMD EPYC, Intel Xeon).", "HSE06 levels in VASP, 4 runs (100 atoms): 161 to 262 s each on 16 vCPUs (AMD EPYC, Intel Xeon).", "r²SCAN optical spectrum in VASP, 4 runs (100 atoms): 353 to 557 s each on 16 vCPUs (AMD EPYC, Intel Xeon)."]}